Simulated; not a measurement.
{"formula": "Li4FeW3O12", "space_group": "P2", "property": "orbital make-up of the electronic states", "method": {"name": "r²SCAN+U (U = 2.5 eV on Fe and 3 eV on W), with Löwdin's projections of the states", "program": "our DFT code", "known_error": "In our tests on eleven compounds of Cr to Ni, VASP's U, which acts on other orbitals than our DFT code's, gave the d states 1 to 9 points more of the valence edge, in one made the lowest empty state another band's, and moved the d states' centre up by up to 0.4 eV and the anion's p down by up to 0.6 in the five where those were compared, while another choice of orbitals often changes a share by 10 to 60% of itself."}, "notes": ["Our DFT code projects the states on free atoms' orbitals, made orthogonal by Löwdin's method, and our own script averages over energy, so counts and shares are approximate.", "A shell's centre is the mean energy of the middle 80% of its filled states, over all its element's atoms, and its marks are the means around their 10% and 90% points. Its count includes its share of the bonds, so a formally empty shell has one too.", "What a shell has below the lowest energy that is counted, as in the 2s bands of N, O and F, is left out, so its count can be short.", "Energies are from the valence-band top, and states are counted down to −12 eV. A shell may have gaps between its marks, so its centre is a mean and needn't be a level. Weight in a distant band can pull a mark far out, and the centre too.", "The U lowers the filled states of the shell that it acts on and raises the empty ones, so these figures depend on its size.", "The shares of the highest filled and the lowest empty state are means over any states that are degenerate with them. Those within 0.3 eV can differ, since a flatter band nearby can outweigh that state.", "The rest of the states lies in shells that aren't named, such as most elements' outer s, or in no orbital, as between the atoms. Most metals' empty p shells aren't projected on, so their neighbours' counts and shares take in part of that weight.", "These states are calculated without spin–orbit coupling, which would split W 5d.", "The remaining notes are on the crystal's structure and ground state.", "In our tests on oxides, the gap in r²SCAN with a U missed measured ones by 0.5 eV on average, and was about as often too wide as too narrow.", "r²SCAN+U can choose the wrong magnetic order, or give one to a crystal that really has none."], "caution": "The crystal's structure or ground state is in some doubt; see the notes after the results.", "structure": {"cell": {"a": 4.934, "b": 8.823, "c": 4.993, "beta": 90.61}, "sites": [["Li", "1a", 0, 0, 0], ["Li", "1b", 0, 0.3509, 0.5], ["Li", "1c", 0.5, 0.8702, 0], ["Li", "1d", 0.5, 0.5083, 0.5], ["Fe", "1a", 0, 0.6025, 0], ["W", "1b", 0, 0.7659, 0.5], ["W", "1c", 0.5, 0.311, 0], ["W", "1d", 0.5, 0.0845, 0.5], ["O", "2e", 0.1912, 0.8071, 0.8095], ["O", "2e", 0.2269, 0.6318, 0.3415], ["O", "2e", 0.2601, 0.9535, 0.3467], ["O", "2e", 0.2643, 0.4397, 0.839], ["O", "2e", 0.2951, 0.2694, 0.3114], ["O", "2e", 0.2968, 0.128, 0.8087]], "relaxed_in": "r²SCAN+U (U = 2.5 eV on Fe and 3 eV on W)", "starting_structure": "a calculated one from the Materials Project"}, "values": {"filled_shells": {"Fe 3d": {"electrons_per_atom": 6.2, "centre_eV": -3.45, "lower_mark_eV": -6.2, "upper_mark_eV": -0.3}, "W 5d": {"electrons_per_atom": 3.0, "centre_eV": -5.91, "lower_mark_eV": -7.2, "upper_mark_eV": -3.8}, "O 2p": {"electrons_per_atom": 5.0, "centre_eV": -4.17, "lower_mark_eV": -6.7, "upper_mark_eV": -2.3}}, "shares_within_0.3_eV_of_the_valence_band_top_percent": {"Fe 3d": 86, "O 2p": 10, "W 5d": 3, "the rest": 1}, "shares_within_0.3_eV_of_the_conduction_band_bottom_percent": {"W 5d": 71, "O 2p": 22, "Fe 3d": 3, "the rest": 5}, "shares_of_the_highest_filled_state_percent": {"Fe 3d": 89, "O 2p": 8, "W 5d": 2, "the rest": 1}, "shares_of_the_lowest_empty_state_percent": {"W 5d": 68, "O 2p": 20, "Fe 3d": 7, "the rest": 6}, "other_spins_edge_below_the_valence_band_top_eV": 0.97, "other_spins_edge_above_the_conduction_band_bottom_eV": 0.06, "top_and_bottom_have_opposite_spins": false}, "ground_state": {"method": "r²SCAN+U", "program": "our DFT code", "energy_above_hull_meV_per_atom": 55, "magnetic_order": "ferromagnetic", "kind_of_order_is_decided_in_this_method": false}, "notes_on_the_results": {"notes": ["The remaining notes are on the crystal's structure and ground state.", "The magnetic order is undecided, since the lowest states are too close to rank with confidence.", "The gap depends on the order: in r²SCAN+U and on the same k-points, another state, with opposed spins and no net moment, has a gap that is 0.08 eV wider.", "The electrons with a U may settle in several states, and this is the lowest that a search found in this cell."]}, "run_times": {"this_property": ["Our DFT code, r²SCAN+U single point with density of states (20 atoms, 75 k-points, 847-point k-mesh for the density of states, spin-polarised): 3.9 min on 16 vCPUs (Intel Xeon)."]}}